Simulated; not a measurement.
{"material": "amorphous Si₇₆Al₂₄ oxynitride with 16% N", "family": "silicate glasses and oxynitrides", "design": {"base": "Si", "second": "Al", "second_percent": 24, "third": null, "third_percent": 0, "fourth": null, "fourth_percent": 0, "nitrogen": 16}, "nominal_atomic_percent": {"Al": 8.76, "N": 10.16, "O": 53.35, "Si": 27.73}, "method": "One cell of this glass, which learned potentials quenched from the melt and DFT then relaxed. One cell's values scatter about the glass's. Springs kept the hot anions from pairing. So fast a quench leaves more disorder than a real glass has, and the composition may really crystallise or unmix. VASP then calculated the cells in r²SCAN+rVV10 at one k-point, without spin. A learned potential proposes how the ions follow a strain or a field, and directions in which it slides are pinned. That can leave one cell's modulus a fifth too high. The moduli are Voigt's averages, an upper bound. Neighbours are counted within 1.32 times the cation's usual distance to its three nearest anions, and their means are over the cations. The mean bond length averages each kind of bond's median. The formation energy is from the elements' crystals and molecules, with no correction. The electrons' responses are plain r²SCAN's. The spectrum is of independent electrons on a finer mesh, with the empty bands raised by HSE06's shift. Tauc's line is fitted where α is 30,000 to 200,000 per cm, and no gap is given where it ends well below the cells' lowest transitions. The index is at 633 nm, from ε∞ in a finite field, with that spectrum's dispersion.", "check_against_measurements": {"summary": "Against measurements on dense films and bulk glasses of oxides and oxynitrides, this method's mean error, and its root-mean-square error in a change, were: density 1% low and 5% (45 cases); Young's modulus 18% low and 21% (29 cases); index 1% high and 3% (34 cases); dielectric constant κ 3% low and 37% (76 cases); Tauc gap 13% low and 23% (31 cases, and 1 with no value). Over amorphous materials of all sorts, they were 1% high and 2% for 50 bond lengths, and 1% high and 13% for 53 coordination numbers. No formation energy or thermal conductivity was compared.", "properties": {"density": {"bar": "met", "least_change_taken_as_resolved": "12%"}, "Young's modulus": {"bar": "missed, with an error in a change of 21% (23% among films), against a bar of 11% and 64% for predicting no change", "least_change_taken_as_resolved": "26%"}, "refractive index": {"bar": "missed, with an error in a change of 4.1% among films, against a bar of 3.5% and 19% for predicting no change", "least_change_taken_as_resolved": "7%"}, "dielectric constant κ": {"bar": "missed, with an error in a change of 37% (45% among films), against a bar of 15% and 90% for predicting no change", "least_change_taken_as_resolved": "45%"}, "Tauc gap": {"bar": "missed, with an error in a change of 23%, against a bar of 9% and 39% for predicting no change", "least_change_taken_as_resolved": "26%"}, "mean bond length": {"bar": "missed, with an error in a change of 2.7% among films, against a bar of 2% and 22% for predicting no change", "least_change_taken_as_resolved": "4%"}, "mean coordination number": {"bar": "missed, with an error in a change of 13% (15% among films), against a bar of 10% and 69% for predicting no change", "least_change_taken_as_resolved": "17%"}}}, "atoms_in_the_cell": {"Al": 9, "N": 11, "O": 53, "Si": 28}, "density_g_per_cm3": 2.533, "youngs_modulus_gpa": 90.409, "mean_coordination": 3.973, "mean_bond_length_angstrom": 1.678, "formation_energy_ev_per_atom": -2.6, "static_dielectric_constant": 5.465, "refractive_index": 1.598, "tauc_gap_ev": 6.025, "bulk_modulus_gpa": 50.154, "shear_modulus_gpa": 37.684, "electronic_dielectric_constant": 2.517, "hse06_gap_between_levels_at_gamma_ev": 5.191, "failures": [], "structure_from_the_learned_potential": {"cubic_cell_side_angstrom": 11.029, "positions_angstrom": {"Al": [[1.526, 10.19, 10.414], [3.566, 1.945, 3.888], [8.157, 3.19, 10.696], [2.017, 7.645, 9.823], [7.447, 10.616, 8.772], [0.705, 3.537, 8.078], [6.167, 3.707, 3.775], [7.214, 6.062, 6.188], [10.947, 7.248, 3.798]], "N": [[7.973, 7.051, 1.314], [2.549, 9.265, 9.236], [1.79, 1.533, 4.418], [1.337, 7.65, 2.632], [10.683, 0.846, 2.234], [5.174, 0.874, 3.916], [9.688, 9.677, 6.317], [10.18, 2.926, 4.503], [7.749, 7.732, 5.842], [2.246, 10.521, 2.614], [7.07, 10.476, 5.548]], "O": [[6.045, 4.991, 5.437], [9.661, 2.151, 0.021], [1.332, 9.859, 6.858], [4.838, 4.424, 9.336], [3.306, 8.124, 6.929], [1.233, 2.444, 0.498], [6.494, 2.837, 10.809], [4.359, 3.58, 4.402], [3.064, 8.636, 4.335], [2.259, 6.595, 0.178], [10.327, 4.873, 8.085], [5.541, 1.502, 6.56], [7.008, 5.06, 3.025], [0.888, 8.639, 0.083], [8.384, 3.422, 9.03], [2.827, 0.372, 0.194], [3.949, 2.05, 8.502], [9.839, 7.398, 7.538], [0.984, 6.716, 8.808], [5.322, 8.257, 5.305], [10.45, 3.649, 1.932], [5.736, 5.176, 0.675], [9.038, 11.01, 3.984], [3.762, 10.738, 7.256], [3.697, 8.965, 1.608], [3.701, 6.164, 5.183], [7.702, 5.691, 7.796], [10.706, 6.391, 1.052], [5.865, 0.172, 8.813], [8.37, 4.789, 0.575], [7.004, 8.727, 3.329], [3.852, 3.063, 0.088], [7.251, 2.376, 4.73], [10.798, 2.212, 8.621], [3.934, 4.216, 6.956], [7.855, 9.06, 8.25], [5.112, 0.205, 1.392], [8.759, 9.77, 1.583], [5.872, 2.779, 2.319], [8.545, 3.895, 6.364], [8.949, 1.252, 6.264], [1.126, 3.288, 6.449], [2.164, 3.938, 8.896], [1.239, 4.07, 3.883], [9.451, 6.514, 9.891], [8.705, 0.587, 9.271], [7.633, 0.955, 2.113], [3.193, 1.921, 2.207], [10.173, 5.666, 3.735], [0.39, 10.261, 4.416], [0.149, 0.135, 10.175], [0.45, 7.808, 5.359], [9.549, 8.15, 3.353]], "Si": [[10.138, 1.187, 9.62], [6.2, 0.918, 5.215], [9.24, 6.278, 0.432], [9.044, 0.132, 2.397], [1.017, 0.346, 3.436], [4.4, 4.769, 5.559], [8.742, 8.448, 7.045], [10.484, 6.468, 8.631], [0.884, 2.847, 4.958], [7.077, 5.553, 1.512], [8.324, 8.395, 2.404], [3.799, 7.771, 5.443], [0.275, 9.342, 5.755], [6.001, 1.173, 2.378], [10.834, 2.235, 1.249], [8.679, 4.433, 7.889], [6.772, 8.819, 4.945], [8.776, 10.826, 5.537], [2.517, 8.824, 2.837], [4.764, 0.826, 7.845], [10.692, 4.218, 3.442], [2.737, 9.514, 7.602], [3.599, 10.617, 1.534], [3.679, 3.666, 8.466], [5.253, 3.86, 10.813], [8.809, 2.619, 5.407], [1.076, 7.271, 1.039], [2.786, 2.052, 0.694]]}}, "structure_relaxed_by_dft": {"cubic_cell_side_angstrom": 11.002, "positions_angstrom": {"Al": [[1.536, 10.151, 10.4], [3.56, 1.932, 3.875], [8.131, 3.168, 10.671], [2.042, 7.616, 9.802], [7.42, 10.555, 8.78], [0.697, 3.527, 8.062], [6.148, 3.715, 3.778], [7.189, 6.039, 6.177], [10.927, 7.235, 3.791]], "N": [[7.966, 7.039, 1.302], [2.572, 9.24, 9.224], [1.79, 1.533, 4.395], [1.363, 7.599, 2.634], [10.649, 0.851, 2.231], [5.16, 0.871, 3.898], [9.663, 9.657, 6.311], [10.154, 2.92, 4.494], [7.75, 7.7, 5.819], [2.214, 10.484, 2.581], [7.039, 10.437, 5.541]], "O": [[6.009, 4.978, 5.422], [9.636, 2.139, 0.015], [1.324, 9.85, 6.857], [4.823, 4.426, 9.312], [3.301, 8.111, 6.911], [1.225, 2.457, 0.511], [6.465, 2.827, 10.783], [4.328, 3.564, 4.387], [3.068, 8.655, 4.328], [2.276, 6.545, 0.169], [10.301, 4.848, 8.074], [5.539, 1.515, 6.551], [7.007, 5.056, 3.026], [0.909, 8.595, 0.09], [8.352, 3.397, 9.004], [2.822, 0.381, 0.175], [3.931, 2.045, 8.496], [9.833, 7.361, 7.496], [1.01, 6.705, 8.769], [5.321, 8.178, 5.279], [10.395, 3.648, 1.93], [5.72, 5.184, 0.679], [8.993, 10.994, 3.979], [3.75, 10.728, 7.215], [3.708, 8.956, 1.611], [3.654, 6.146, 5.159], [7.66, 5.683, 7.795], [10.696, 6.346, 1.05], [5.847, 0.159, 8.791], [8.351, 4.771, 0.566], [6.988, 8.698, 3.316], [3.828, 3.09, 0.106], [7.224, 2.381, 4.717], [10.778, 2.189, 8.597], [3.903, 4.203, 6.94], [7.844, 9.007, 8.253], [5.118, 0.208, 1.374], [8.718, 9.765, 1.563], [5.842, 2.797, 2.317], [8.517, 3.913, 6.336], [8.914, 1.261, 6.262], [1.131, 3.287, 6.436], [2.145, 3.933, 8.894], [1.229, 4.07, 3.866], [9.453, 6.503, 9.862], [8.68, 0.561, 9.258], [7.621, 0.99, 2.094], [3.205, 1.857, 2.188], [10.131, 5.666, 3.74], [0.383, 10.25, 4.411], [0.157, 0.119, 10.163], [0.468, 7.799, 5.343], [9.558, 8.16, 3.311]], "Si": [[10.114, 1.165, 9.598], [6.176, 0.91, 5.204], [9.23, 6.257, 0.426], [9.016, 0.146, 2.392], [1.009, 0.348, 3.419], [4.359, 4.754, 5.54], [8.725, 8.414, 7.031], [10.482, 6.448, 8.599], [0.885, 2.843, 4.947], [7.069, 5.55, 1.51], [8.308, 8.385, 2.384], [3.782, 7.752, 5.424], [0.271, 9.331, 5.749], [5.987, 1.191, 2.362], [10.797, 2.238, 1.25], [8.645, 4.425, 7.875], [6.762, 8.78, 4.934], [8.742, 10.804, 5.537], [2.521, 8.798, 2.824], [4.754, 0.831, 7.827], [10.651, 4.218, 3.439], [2.736, 9.499, 7.59], [3.593, 10.619, 1.533], [3.659, 3.662, 8.454], [5.237, 3.866, 10.793], [8.778, 2.619, 5.394], [1.095, 7.22, 1.041], [2.775, 2.051, 0.684]]}}, "run_times": ["melt and quench on the learned potential PET-MAD-S 1.6 (with VASP's single points, to correct its pressure), 6 runs (99 to 101 atoms): 5,389 to 7,371 s each on 4 vCPUs (AMD EPYC).", "r²SCAN+rVV10 relaxation in VASP, 6 runs (99 to 101 atoms): 190 to 765 s each on 16 vCPUs (AMD EPYC, Intel Xeon).", "r²SCAN response to a field in VASP, 4 runs (99 to 101 atoms): 608 to 1,427 s each on 16 vCPUs (AMD EPYC, Intel Xeon).", "r²SCAN+rVV10 force constants in VASP, 4 runs (99 to 101 atoms): 419 to 649 s each on 16 vCPUs (AMD EPYC, Intel Xeon).", "r²SCAN+rVV10 elastic constants in VASP, 6 runs (99 to 101 atoms): 600 to 1,413 s each on 16 vCPUs (AMD EPYC, Intel Xeon).", "HSE06 levels in VASP, 4 runs (99 to 101 atoms): 103 to 144 s each on 16 vCPUs (AMD EPYC).", "r²SCAN optical spectrum in VASP, 4 runs (99 to 101 atoms): 319 to 621 s each on 16 vCPUs (AMD EPYC).", "r²SCAN response to a field in VASP (again, by damped steps, as the Born charges had missed their sum rule) (99 atoms): 1,899 s on 16 vCPUs (AMD EPYC)."]}